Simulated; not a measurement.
{"formula": "HoTe3", "space_group": "Cmcm", "property": "electric field gradients and quadrupole couplings", "method": {"name": "r²SCAN+rVV10", "program": "our DFT code", "known_error": "In our tests on 74 crystals, 83 quadrupole couplings of various elements lay typically 10% from the measured ones, and within 25% four times in five, though small ones can be far off."}, "notes": ["The gradients are for atoms at rest. Vzz is the tensor's principal value of largest size. A site's number counts its element's sites in the structure's order.", "Spin–orbit coupling is left out, which can move the gradients at and beside Te. In our tests it moved some heavy elements' by next to nothing, and Bi's in Bi₂Se₃ by over half.", "In our tests on five metals of lanthanides with 4f in the core, each relaxed in both codes, our DFT code's and VASP's gradients at atoms other than the lanthanide and Pt differed by up to a quarter, and small ones and their asymmetries by more.", "The remaining notes are on the crystal's structure and ground state.", "Ho is calculated as trivalent, with its 4f electrons held in the core, so their moment and levels are left out. Its PAW file is pslibrary's, regenerated with an added f projector that was set by agreement with VASP.", "The ground state's values with spin–orbit coupling are our DFT code's without it, plus the changes that VASP finds in r²SCAN, since our DFT code can't add it with our PAW files that hold 4f electrons in the core."], "values": {"sites": {"Ho": {"Vzz_1e21_V_per_m2": null}, "Te1": {"Vzz_1e21_V_per_m2": -5.41, "asymmetry": 0.42, "Vzz_axis": "along b (towards a neighbouring Ho)"}, "Te2": {"Vzz_1e21_V_per_m2": -59.2, "asymmetry": 0.11, "Vzz_axis": "along b"}, "Te3": {"Vzz_1e21_V_per_m2": -60.0, "asymmetry": 0.0, "Vzz_axis": "along b"}}}, "structure": {"cell": {"a": 4.255, "b": 25.567, "c": 4.351}, "sites": [["Ho", "4c", 0, 0.1703, 0.25], ["Te", "4c", 0, 0.2941, 0.25], ["Te", "4c", 0, 0.5731, 0.25], ["Te", "4c", 0, 0.9267, 0.25]], "relaxed_in": "r²SCAN+rVV10", "starting_structure": "a measured one from the Crystallography Open Database"}, "ground_state": {"method": "r²SCAN+rVV10", "program": "our DFT code", "energy_above_hull_meV_per_atom": 0, "magnetic_order_without_4f_moments": "none"}, "notes_on_the_results": {"notes": ["In 10²¹ V/m², Vzz comes out as −1.79 (asymmetry 0.24) at Ho. That isn't given as a value, since the 4f electrons are frozen as a round shell, which leaves out their own gradient.", "By Löwdin's projections, Te1's p orbital along the axis of Vzz holds 1.54 electrons, and the two across it 1.52 each on average; Te2's p orbital along the axis of Vzz holds 1.68 electrons, and the two across it 1.22 each on average; Te3's p orbital along the axis of Vzz holds 1.69 electrons, and the two across it 1.22 each on average. These counts move charge from anions to cations, so they compare only between sites with like neighbours, and to about 0.03 electron. In our tests such counts followed large changes of a gradient, but not always those of about 10%."]}, "run_times": {"this_property": ["Our DFT code, r²SCAN+rVV10 single point with electric field gradients, 2 runs (8 atoms): 14 s (810 k-points) and 26 s (1,760 k-points) on 16 vCPUs (AMD EPYC).", "Our DFT code, r²SCAN+rVV10 single point (8 atoms, 480 k-points): 11 s on 16 vCPUs (AMD EPYC).", "Together these used 14 vCPU-minutes."]}}